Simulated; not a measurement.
{"formula": "K2PbUS4", "space_group": "P2/m", "property": "magnetic ordering temperature, exchange couplings and magnons", "method": {"name": "r²SCAN+rVV10 fit to collinear orders' energies, with a classical Monte Carlo", "program": "The DFT code and UppASD 6.0.2", "known_error": "Our tests had too few crystals with such spins to give its error."}, "notes": ["These values belong to the calculated collinear order, which may well not be the real one, and another order would have others.", "The couplings are from the energies of collinear orders, with the relaxed crystal held. 16 runs were made, in cells of up to 32 atoms. The k-meshes have 24 to 48 points.", "The Curie–Weiss temperature is much rougher than an ordering temperature, and can have the wrong sign where couplings compete.", "With the same couplings, quantum spins S would have mean-field and Curie–Weiss temperatures (S + 1)/S times as large as these classical ones.", "The remaining notes are on the crystal's structure and ground state.", "A partly filled 5f shell has several states in r²SCAN, and a calculation can end in one that is up to 0.1 eV per atom above the lowest, with another gap and another ranking of the magnetic orders.", "The ground state's moments on uranium are the spins alone, without the orbital moments that spin–orbit coupling brings. The real moments on uranium, and their order, may be quite different, or they may vanish.", "r²SCAN puts the filled 5f levels of uranium too high and the empty ones too low, so the real gap may be much wider than r²SCAN's.", "r²SCAN+rVV10 can choose the wrong magnetic order, or give one to a crystal that really has none."], "caution": "Some of these results are doubtful; see the notes after them.", "values": {"neel_temperature_K": null}, "structure": {"cell": {"a": 7.289, "b": 4.168, "c": 7.562, "beta": 108.07}, "sites": [["K", "1a", 0, 0, 0], ["K", "1e", 0.5, 0.5, 0], ["Pb", "1f", 0, 0.5, 0.5], ["U", "1g", 0.5, 0, 0.5], ["S", "2m", 0.2654, 0, 0.7104], ["S", "2n", 0.283, 0.5, 0.294]], "relaxed_in": "r²SCAN+rVV10", "starting_structure": "a calculated one from the Alexandria database"}, "ground_state": {"method": "r²SCAN+rVV10", "program": "dft", "energy_above_hull_meV_per_atom": 0, "magnetic_order": "antiferromagnetic", "kind_of_order_is_decided_in_this_method": false}, "notes_on_the_results": {"notes": ["Because of the f moments of U, none of the figures below is given as a value.", "They are fitted to E = −Σ J e·e over pairs of unit vectors, so a positive J favours parallel spins. There are 5 couplings, out to 8.4 Å, which take in those of longer bonds. Of the couplings, 1 is too small to tell from none, and taken as none. The fit misses the energies by 0.03 meV per spin, where those energies span 13 meV per spin. The spins are U 2.0 μB, by the orders' net moments. Spin–orbit coupling is left out, and the functional describes the f moments of U badly, so what follows may be far from the truth.", "The chief couplings in meV, each with the first atom's number of such neighbours and how their spins lie: U–U +6.11 (2 at 4.17 Å, parallel), −0.13 (2 at 7.29 Å, opposed), +0.10 (2 at 8.34 Å, parallel), −0.06 (4 at 8.40 Å, opposed).", "All of one atom's couplings add up to: U +12.9 meV. In such a sum each counts as positive where it favours this order. In the model, parallel spins lie 0.52 meV per spin above this order, with the structure held.", "In the model this order is stable against every small turn, so no spiral, canting or other order lies lower.", "In a classical Monte Carlo (UppASD) it orders at 8.9 K, against 50 K in mean field. In one direction its order has next to no stiffness, since its layers or chains are hardly coupled or since couplings cancel, and a lone layer or chain of such spins never quite orders. So the Monte Carlo's figure is only an estimate: the temperature at which the order spreads across the finite sample that was simulated, or across one of its layers. Whether and where the real crystal orders would depend on its anisotropy and on quantum fluctuations, which are left out. The Curie–Weiss temperature is +46 K for these classical spins.", "Magnons, by UppASD's linear spin-wave theory without anisotropy: their band is 25 meV wide, and long waves travel at 1.7 km/s in the fastest direction. The long waves' speed in the slowest direction couldn't be settled.", "The remaining notes are on the crystal's structure and ground state.", "The magnetic order is undecided, since the lowest states are too close to rank with confidence."]}, "run_times": {"this_property": ["r²SCAN+rVV10 single point, 16 runs (spin-polarised): from 8 s to 36 s (both of those: 16 atoms, 48 k-points) on 16 vCPUs, summing to 5.6 min.", "UppASD, classical Heisenberg Monte Carlo temperature scan with the model's ground state and spin waves (2 spins and 10 couplings per cell, supercells of some thousands of spins): 19 s on 16 vCPUs (Intel Xeon).", "Together these used 94 vCPU-minutes."]}}